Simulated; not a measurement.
{"formula": "LaNi", "space_group": "Cmcm", "property": "relaxed structure and ground state", "method": {"name": "PBEsol", "program": "dft", "in_general": "The crystal is relaxed with density functional theory in a plane-wave PAW code, using PBEsol, a GGA functional, with spin. DFT starts from a learned potential's guess (PET-MAD or PET-OMat) where that lies near the starting structure, and from the starting structure too where the guess goes far. A few collinear magnetic orders are tried wherever a moment survives, and the relaxation keeps the starting symmetry unless such an order lowers it. All this is at 0 K, for perfectly ordered crystals, without zero-point energy, spin–orbit coupling, a Hubbard U or long-range dispersion forces."}, "structure": {"cell": {"a": 3.787, "b": 10.678, "c": 4.286}, "sites": [["La", "4c", 0, 0.1347, 0.25], ["Ni", "4c", 0, 0.4259, 0.25]], "relaxed_in": "PBEsol", "starting_structure": "a calculated one from the Materials Project", "before_relaxation": {"space_group": "Cmcm", "cell": {"a": 3.81, "b": 10.904, "c": 4.363}, "sites": [["La", "4c", 0, 0.1335, 0.25], ["Ni", "4c", 0, 0.4272, 0.25]]}}, "values": {"volume_Å3_per_atom": 21.67, "density_g_per_cm3": 7.57, "formation_energy_eV_per_atom": -0.286, "band_gap_eV": 0.0, "magnetic_order": "none"}, "notes_on_the_results": {"notes": ["Relaxed LaNi: space group Cmcm, 4 atoms in the primitive cell, 21.67 Å³ per atom, 7.57 g/cm³", "Neighbours: La has 7 Ni (6 at 2.93 and 1 at 3.11 Å) and 8 La (2 at 3.59, 4 at 3.77 and 2 at 3.79 Å). Ni has 2 Ni at 2.66 Å and 7 La (6 at 2.93 and 1 at 3.11 Å).", "Formation energy: −0.286 eV per atom, from double hcp La (space group P6_3/mmc) and ferromagnetic fcc Ni (space group Fm-3m).", "Magnetism: no moments. No lower state came from starting with parallel or opposed spins.", "Band gap (PBEsol): none, so it is a metal. The density of states at the Fermi level, averaged over about 0.1 eV, is 0.79 per eV per atom."]}, "run_times": {"this_calculation": ["PBEsol single point, 11 runs: from 5 s (4 atoms, 420 k-points, spin-polarised, light settings) to 15 s (8 atoms, 192 k-points, spin-polarised, light settings) on 4 vCPUs, summing to 1.8 min.", "PBEsol relaxation (4 atoms, 400 k-points, 6 steps): 17 s on 4 vCPUs (AMD EPYC).", "PBEsol relaxation (4 atoms, 2,700 k-points, 7 steps): 12 s on 16 vCPUs (AMD EPYC).", "PBEsol single point with band energies (4 atoms, 540 k-points, bands at 401 k-points): 17 s on 4 vCPUs (Intel Xeon).", "Together these used 13 vCPU-minutes."]}}